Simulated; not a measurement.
{"formula": "Ba2Pt3SbO12", "space_group": "R-3m", "property": "Bader charges", "method": {"name": "r²SCAN, with Bader's analysis of the density", "program": "our DFT code", "known_error": "In our tests on over 100 crystals, our DFT code's and VASP's mean charges of an element differed by 0.01 e in the median, and by about 0.3 e at most, in perchlorates, where our DFT code's match a calculation with all the electrons."}, "notes": ["Sites are numbered by element in the order of the structure's list, and are given only where an element's atoms differ by 0.05 e or more.", "A Bader charge is not an oxidation state: in a salt it's usually smaller, and in an alloy it also counts how the atoms share the space.", "Our own script averages the atoms' charges, and gives any maximum of the density on a bond between two like atoms of a non-metal or metalloid to those atoms.", "Electrons between the atoms, as in an electride, count as an atom's unless the density has a maximum there.", "The values leave out spin–orbit coupling.", "The remaining notes are on the crystal's structure and ground state.", "Without a U, r²SCAN can turn an insulating oxide or halide with moments into a metal.", "The magnetic orders were compared without spin–orbit coupling, which is strong on Pt, and can change which is lowest.", "r²SCAN can give a metal moments that are too large, or that the real one lacks, and can choose the wrong order."], "values": {"mean_charges_e": {"Ba": 1.71, "Pt": 1.86, "Sb": 3.05, "O": -1.0}, "charges_of_unlike_sites_e": {"O1": -0.88, "O2": -1.13}, "mean_basin_volumes_Å3": {"Ba": 27.1, "Pt": 11.8, "Sb": 9.1, "O": 12.8}}, "structure": {"cell": {"a": 7.027, "c": 17.727}, "sites": [["Ba", "6c", 0, 0, 0.3751], ["Pt", "9d", 0.5, 0, 0.5], ["Sb", "3a", 0, 0, 0], ["O", "18h", 0.1407, 0.8593, 0.1919], ["O", "18h", 0.1406, 0.8594, 0.9439]], "relaxed_in": "r²SCAN", "starting_structure": "a calculated one from the Alexandria database"}, "ground_state": {"method": "r²SCAN", "program": "our DFT code", "energy_above_hull_meV_per_atom": 78, "magnetic_order": "ferromagnetic"}, "notes_on_the_results": {"notes": ["The remaining notes are on the crystal's structure and ground state.", "Spin–orbit coupling takes the ground state's density of states at the Fermi level from 0.28 to 0.36 per eV per atom."]}, "run_times": {"this_property": ["Our DFT code, r²SCAN single point with Bader charges (18 atoms, 7×7×7 k-mesh, spin-polarised): 34 s on 16 vCPUs (AMD EPYC)."]}}